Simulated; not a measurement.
{"formula": "TiVMoPt", "space_group": "F-43m", "property": "magnetocrystalline anisotropy and orbital moments", "method": {"name": "r²SCAN with spin–orbit coupling, by second variation with a local stand-in for r²SCAN's exchange–correlation kernel in the spins' response", "program": "dft", "known_error": "We haven't tested its orbital moments against measurements."}, "notes": ["Orbital moments are means over a site's atoms, within atomic spheres, in second variation, and positive where parallel to the atom's spin.", "The finest k-mesh has 729 points, with 46 empty bands and a smearing of 0.1 eV.", "The remaining notes are on the crystal's structure and ground state.", "r²SCAN can give a metal moments that are too large, or that the real one lacks, and can choose the wrong order."], "structure": {"cell": {"a": 6.194}, "sites": [["Ti", "4a", 0, 0, 0], ["V", "4b", 0.5, 0.5, 0.5], ["Mo", "4c", 0.25, 0.25, 0.25], ["Pt", "4d", 0.75, 0.75, 0.75]], "relaxed_in": "r²SCAN", "starting_structure": "a calculated one from the Alexandria database"}, "values": {"anisotropy_constant_MJ_per_m3": null, "spin_magnetisation_T": 0.19, "orbital_moments_μB": {"spins along a": {"Ti": -0.004, "V": 0.053, "Pt": 0.007}}}, "ground_state": {"method": "r²SCAN", "program": "dft", "energy_above_hull_meV_per_atom": 91, "magnetic_order": "ferromagnetic"}, "notes_on_the_results": {"notes": ["Spin–orbit coupling is added to the collinear state by second variation. In r²SCAN the spin moments within atomic spheres are V 1.12, Mo −0.30, Pt 0.15 μB.", "The crystal and its order are cubic, so to second order in the coupling no direction is favoured. The fourth-order constant that is left isn't calculated. In a metal it is usually some hundredths of a MJ/m³, but can be much more where an atom has a large orbital moment."]}, "run_times": {"this_property": ["r²SCAN single point with force-theorem magnetic anisotropy (4 atoms, 9×9×9 k-mesh, spin-polarised): 37 s on 4 vCPUs (Intel Xeon)."]}}